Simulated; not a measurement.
{"material": "amorphous Zn₀.₈Ta₀.₂O₁.₃ on monolayer WS₂", "family": "amorphous insulators on monolayer channels", "design": {"channel": "WS2", "host": "Zn", "guest": "Ta", "share": 0.2, "nitrogen": 0}, "what": "one periodic stack of amorphous Zn₀.₈Ta₀.₂O₁.₃ and monolayer WS₂, with two interfaces", "formula": "Ta12W12Zn48H8O82S24", "method": "A stack is periodic, with one perfect trigonal prismatic sheet of 12 formula units between the two faces of a film of the insulator. The film was melted and quenched alone by the learned potential PET-MAD, with every mass set to 25 u, and four hydrogens on each face, which extra anions balance (two H₂O in an oxide). Restraints kept it within 21 Å, the anions apart, and each hydrogen on an anion near its face. That potential, with D3's dispersion, laid the sheet on the film and set the stack's height. Then r²SCAN+rVV10 relaxed its atoms for up to about eight steps at Γ, and r²SCAN at one other k-point lined up the sheet and the film's middle by the potentials at their atoms. The insulator's edges are medians over 6 cells of the glass alone, which PET-MAD quenched and r²SCAN relaxed. They are from PBE0 with 1/ε∞ of exact exchange, in one snapshot of PET-MAD's zero-point and 300 K vibrations. The sheet is cut from the 2H crystal, as r²SCAN+rVV10 relaxes that. Its edges are the free sheet's in HSE06, each moved as spin–orbit coupling moves r²SCAN's. The code is our DFT code, but for the crystal, the spin–orbit shifts and the glass's ε∞, which are VASP's.", "check_against_measurements": {"summary": "This method failed its check, against 20 barriers for holes by photoemission on MoS₂ and WS₂ of one or more layers. A change of insulator was 1.31 eV off (root mean square), where 0.5 was allowed and predicting no change gives 1.28. The values were 1.0 eV off, and the worst, one each of TiO₂ and ZnO, 2.5 eV. Three changes of channel on silica were 0.95 eV off, against 0.57. Six conduction edges by internal photoemission were from 0.4 eV too low to 1.4 eV too high. These figures are from before hydrogen was tethered to the anions in the melt. The channel's gap, which the barrier for electrons subtracts, is unchecked, as are the density, the permittivity and the bonds.", "properties": {}}, "caveats": ["The barriers rest on the dipoles of the film's faces, which the potential and the assumed amount of hydrogen set, and the standard errors leave that out. The potential feels no long-range field, and nothing keeps a film unpolarised. So a stack's barriers are for the film's middle, between faces whose own can differ by 2 eV. An insulator that is grown on a sheet may meet it quite differently, and its screening of the sheet's gap isn't included.", "A stack has a gap if r²SCAN gives it over 0.3 eV at its one k-point. The others are averaged in, and the mean is unsound if they are the majority.", "By our own rule, a cell is partly crystallised if its cations' strongest Bragg peak is over half a perfect crystal's. Glassy ones have 0.15 to 0.4 of it, and some lie between.", "The hybrid's gaps of these glasses can miss those of real films by about 2 eV either way. Silica's is 9.9 eV against a measured 8.9 (Afanas'ev and Stesmans, 2000).", "The quick quench leaves defects in some films, such as molecules of water, or silicon with under four anions."], "this_stack": {"electron_barrier_ev": 1.071, "hole_barrier_ev": 1.107, "r2scan_gap_at_one_k_point_ev": 1.817}, "mean_of_all_stacks": {"electron_barrier_ev": 0.797, "hole_barrier_ev": 1.379, "percent_with_a_gap": 100.0}, "partly_crystallised": false, "strongest_bragg_peak_of_the_cations": 0.23, "closest_pair_across_without_hydrogen": {"atoms": "S–Zn", "angstrom": 2.66}, "hydrogens_on_no_anion": 0, "quench_ps": 15.6, "structure_from_learned_potential": {"lattice_angstrom": [[10.97, 0.0, 0.0], [-5.485, 9.5, 0.0], [0.0, 0.0, 26.207]], "sites_fractional": [["W", 0.1493, 0.6237, 0.0577], ["S", 0.8161, 0.29, 0.9992], ["S", 0.8164, 0.2912, 0.1174], ["W", 0.3163, 0.9578, 0.0573], ["S", 0.9838, 0.6244, 0.9981], ["S", 0.9837, 0.6254, 0.1176], ["W", 0.1502, 0.1246, 0.0574], ["S", 0.8175, 0.7911, 0.9974], ["S", 0.8167, 0.7916, 0.1163], ["W", 0.317, 0.4574, 0.0572], ["S", 0.984, 0.1256, 0.9977], ["S", 0.9837, 0.1241, 0.1172], ["W", 0.485, 0.7912, 0.0572], ["S", 0.1495, 0.4575, 0.9983], ["S", 0.1507, 0.4578, 0.1173], ["W", 0.4836, 0.2921, 0.0565], ["S", 0.1504, 0.9576, 0.9976], ["S", 0.15, 0.9575, 0.117], ["W", 0.6505, 0.6241, 0.0569], ["S", 0.3165, 0.2912, 0.9973], ["S", 0.3181, 0.2915, 0.1167], ["W", 0.8174, 0.9585, 0.0571], ["S", 0.4838, 0.6245, 0.9973], ["S", 0.4843, 0.6239, 0.1167], ["W", 0.6502, 0.1237, 0.0574], ["S", 0.3166, 0.7905, 0.9979], ["S", 0.3177, 0.7905, 0.1161], ["W", 0.8172, 0.4584, 0.0576], ["S", 0.4838, 0.1239, 0.9976], ["S", 0.4833, 0.1261, 0.1157], ["W", 0.9839, 0.7912, 0.0574], ["S", 0.6519, 0.4584, 0.9973], ["S", 0.6496, 0.4571, 0.1163], ["W", 0.9838, 0.2905, 0.0581], ["S", 0.6503, 0.9579, 0.9974], ["S", 0.6512, 0.9587, 0.1165], ["O", 0.0474, 0.5606, 0.6609], ["O", 0.8629, 0.7954, 0.8213], ["O", 0.9425, 0.798, 0.6472], ["Ta", 0.4353, 0.0753, 0.2681], ["Zn", 0.0241, 0.82, 0.4166], ["O", 0.6942, 0.2404, 0.8168], ["O", 0.694, 0.7346, 0.7103], ["O", 0.4423, 0.2847, 0.4472], ["Zn", 0.3492, 0.7909, 0.2118], ["Zn", 0.5146, 0.9476, 0.488], ["Ta", 0.287, 0.2087, 0.754], ["O", 0.9017, 0.4682, 0.5461], ["O", 0.9569, 0.0057, 0.5195], ["O", 0.9129, 0.025, 0.6205], ["Ta", 0.9508, 0.6895, 0.8077], ["Zn", 0.9498, 0.6159, 0.5002], ["Zn", 0.2869, 0.438, 0.6095], ["O", 0.5357, 0.0043, 0.3075], ["Zn", 0.4821, 0.6717, 0.4408], ["Zn", 0.1657, 0.6162, 0.4168], ["O", 0.4824, 0.0054, 0.422], ["Zn", 0.6149, 0.5711, 0.5796], ["O", 0.426, 0.2593, 0.702], ["O", 0.1815, 0.697, 0.2526], ["Zn", 0.0099, 0.2355, 0.3455], ["O", 0.7574, 0.7686, 0.5651], ["O", 0.3155, 0.5522, 0.8381], ["Zn", 0.3009, 0.38, 0.4057], ["O", 0.3291, 0.2883, 0.3464], ["Zn", 0.6645, 0.159, 0.3964], ["O", 0.2409, 0.0467, 0.7873], ["O", 0.9688, 0.2808, 0.515], ["Zn", 0.1508, 0.4453, 0.804], ["O", 0.4503, 0.3319, 0.8008], ["Ta", 0.798, 0.9273, 0.3658], ["Zn", 0.3589, 0.0796, 0.4343], ["O", 0.3755, 0.7835, 0.7438], ["O", 0.6131, 0.1314, 0.2246], ["Zn", 0.8967, 0.1872, 0.6469], ["O", 0.272, 0.7105, 0.3546], ["Zn", 0.6613, 0.32, 0.6441], ["Zn", 0.9426, 0.2865, 0.4394], ["O", 0.7301, 0.8106, 0.3061], ["Ta", 0.9518, 0.8816, 0.5809], ["Zn", 0.9303, 0.4354, 0.7126], ["Ta", 0.4094, 0.2678, 0.5214], ["O", 0.1185, 0.7751, 0.8411], ["O", 0.8006, 0.558, 0.4428], ["O", 0.5801, 0.686, 0.8104], ["Ta", 0.835, 0.5105, 0.3777], ["Zn", 0.2765, 0.3463, 0.2819], ["O", 0.4819, 0.1165, 0.6344], ["O", 0.5446, 0.9031, 0.654], ["O", 0.4363, 0.9042, 0.8497], ["O", 0.3883, 0.8725, 0.5491], ["O", 0.5273, 0.8159, 0.2168], ["O", 0.9654, 0.2682, 0.8275], ["Zn", 0.0398, 0.1855, 0.5615], ["O", 0.5965, 0.8251, 0.3862], ["Zn", 0.5372, 0.6543, 0.2292], ["O", 0.0069, 0.5039, 0.786], ["Zn", 0.0775, 0.7416, 0.6746], ["O", 0.6829, 0.0545, 0.5345], ["Ta", 0.7416, 0.8273, 0.7757], ["O", 0.8811, 0.2317, 0.7177], ["O", 0.1802, 0.1811, 0.2381], ["O", 0.8573, 0.0785, 0.2408], ["Ta", 0.7698, 0.2726, 0.5332], ["O", 0.9805, 0.6971, 0.3527], ["O", 0.1668, 0.0181, 0.4172], ["O", 0.9208, 0.9875, 0.7493], ["O", 0.5209, 0.477, 0.5181], ["O", 0.0889, 0.3195, 0.6186], ["Zn", 0.2289, 0.5716, 0.299], ["O", 0.2755, 0.5343, 0.4415], ["Zn", 0.4233, 0.7437, 0.8135], ["O", 0.5946, 0.2709, 0.538], ["O", 0.5276, 0.091, 0.7401], ["Zn", 0.5629, 0.6363, 0.3369], ["Zn", 0.5511, 0.0173, 0.5921], ["Zn", 0.7444, 0.9125, 0.5214], ["O", 0.4746, 0.2569, 0.2693], ["Zn", 0.1248, 0.8297, 0.2207], ["O", 0.3226, 0.0684, 0.5107], ["Zn", 0.6009, 0.4865, 0.4516], ["Zn", 0.4555, 0.8735, 0.3643], ["Zn", 0.9941, 0.0197, 0.2537], ["O", 0.257, 0.9175, 0.6762], ["O", 0.771, 0.2371, 0.6095], ["O", 0.2714, 0.9871, 0.3141], ["O", 0.1719, 0.118, 0.6909], ["Ta", 0.3112, 0.1281, 0.6412], ["O", 0.0894, 0.248, 0.416], ["Zn", 0.5938, 0.3041, 0.7627], ["O", 0.5507, 0.7865, 0.4983], ["O", 0.1614, 0.0175, 0.5971], ["Zn", 0.1797, 0.4183, 0.5006], ["O", 0.7102, 0.5495, 0.329], ["O", 0.758, 0.2572, 0.46], ["Zn", 0.0881, 0.1043, 0.4627], ["O", 0.6797, 0.3235, 0.3643], ["O", 0.3239, 0.9651, 0.2119], ["Zn", 0.7776, 0.6048, 0.6868], ["O", 0.9713, 0.8373, 0.2422], ["O", 0.5081, 0.5385, 0.4009], ["Zn", 0.8135, 0.6943, 0.278], ["Ta", 0.4263, 0.9311, 0.701], ["O", 0.1165, 0.3739, 0.2984], ["Zn", 0.4096, 0.7052, 0.5552], ["O", 0.2262, 0.5436, 0.5572], ["O", 0.8151, 0.5203, 0.8386], ["O", 0.9394, 0.4266, 0.9059], ["Zn", 0.186, 0.0886, 0.347], ["Zn", 0.2198, 0.8658, 0.5239], ["Zn", 0.983, 0.1755, 0.7661], ["O", 0.9495, 0.6962, 0.7363], ["O", 0.6837, 0.4993, 0.6285], ["Zn", 0.4468, 0.4948, 0.8208], ["O", 0.4658, 0.6121, 0.6106], ["Zn", 0.6591, 0.9873, 0.2486], ["Ta", 0.8753, 0.3764, 0.8372], ["O", 0.6797, 0.9537, 0.7868], ["O", 0.3699, 0.2881, 0.5978], ["O", 0.9908, 0.0413, 0.3305], ["O", 0.6804, 0.6101, 0.2192], ["O", 0.116, 0.7342, 0.4575], ["Zn", 0.9752, 0.9703, 0.6836], ["O", 0.0229, 0.7821, 0.5439], ["Zn", 0.1618, 0.7818, 0.3193], ["O", 0.9717, 0.4568, 0.3931], ["Zn", 0.5738, 0.7434, 0.661], ["O", 0.8102, 0.11, 0.3758], ["O", 0.739, 0.4058, 0.7145], ["O", 0.4107, 0.5555, 0.2848], ["O", 0.2247, 0.2621, 0.5123], ["Zn", 0.5322, 0.3597, 0.3334], ["Zn", 0.0519, 0.4839, 0.5963], ["O", 0.8659, 0.8615, 0.4159], ["Zn", 0.2906, 0.9482, 0.8365], ["Zn", 0.7138, 0.1276, 0.7597], ["O", 0.3683, 0.13, 0.8815], ["O", 0.1879, 0.3058, 0.7664], ["H", 0.7358, 0.6625, 0.1901], ["H", 0.6287, 0.1734, 0.1914], ["H", 0.2366, 0.1722, 0.212], ["H", 0.9018, 0.1791, 0.2366], ["H", 0.0066, 0.4055, 0.9208], ["H", 0.4112, 0.2105, 0.858], ["H", 0.4374, 0.1426, 0.9069], ["H", 0.5287, 0.9824, 0.8422]]}, "structure_after_r2scan": {"lattice_angstrom": [[10.97, 0.0, 0.0], [-5.485, 9.5, 0.0], [0.0, 0.0, 26.207]], "sites_fractional": [["W", 0.1479, 0.5525, 0.0591], ["S", 0.8151, 0.2173, 0.0003], ["S", 0.8149, 0.219, 0.1186], ["W", 0.3155, 0.8867, 0.0579], ["S", 0.9828, 0.5531, 0.9989], ["S", 0.9811, 0.5533, 0.1188], ["W", 0.1489, 0.0529, 0.0583], ["S", 0.815, 0.7187, 0.9977], ["S", 0.8161, 0.7203, 0.1168], ["W", 0.3153, 0.3865, 0.059], ["S", 0.9836, 0.0547, 0.9983], ["S", 0.9824, 0.0516, 0.1185], ["W", 0.4834, 0.7202, 0.0585], ["S", 0.1485, 0.3866, 0.9991], ["S", 0.149, 0.3863, 0.1193], ["W", 0.4827, 0.2192, 0.0578], ["S", 0.1488, 0.8865, 0.9979], ["S", 0.1472, 0.8844, 0.1175], ["W", 0.6483, 0.5522, 0.058], ["S", 0.3155, 0.2205, 0.9986], ["S", 0.3167, 0.219, 0.1182], ["W", 0.8164, 0.8871, 0.0574], ["S", 0.4813, 0.5526, 0.9986], ["S", 0.4828, 0.5536, 0.1185], ["W", 0.6483, 0.0514, 0.0584], ["S", 0.3151, 0.7184, 0.9989], ["S", 0.3159, 0.7212, 0.1183], ["W", 0.8156, 0.3864, 0.0586], ["S", 0.4825, 0.0524, 0.9978], ["S", 0.4823, 0.0523, 0.1171], ["W", 0.982, 0.7189, 0.0578], ["S", 0.6498, 0.386, 0.998], ["S", 0.6481, 0.3855, 0.1182], ["W", 0.9831, 0.2194, 0.0594], ["S", 0.6483, 0.8856, 0.9978], ["S", 0.652, 0.8869, 0.1177], ["O", 0.046, 0.5792, 0.6616], ["O", 0.8615, 0.8058, 0.8199], ["O", 0.9424, 0.818, 0.6467], ["Ta", 0.4348, 0.0854, 0.2668], ["Zn", 0.0249, 0.8356, 0.4163], ["O", 0.6808, 0.2608, 0.8137], ["O", 0.6981, 0.7577, 0.7103], ["O", 0.4332, 0.3038, 0.4465], ["Zn", 0.3471, 0.7938, 0.2165], ["Zn", 0.5122, 0.9652, 0.4875], ["Ta", 0.2784, 0.2299, 0.7538], ["O", 0.9024, 0.4864, 0.5473], ["O", 0.9561, 0.0232, 0.5186], ["O", 0.9124, 0.045, 0.6195], ["Ta", 0.9596, 0.7055, 0.808], ["Zn", 0.9542, 0.6333, 0.5006], ["Zn", 0.2867, 0.4569, 0.609], ["O", 0.5359, 0.0157, 0.3061], ["Zn", 0.4831, 0.6883, 0.442], ["Zn", 0.1677, 0.6318, 0.4179], ["O", 0.4826, 0.0234, 0.4211], ["Zn", 0.6141, 0.5897, 0.579], ["O", 0.4221, 0.2763, 0.7025], ["O", 0.1751, 0.7047, 0.2535], ["Zn", 0.0159, 0.2512, 0.3459], ["O", 0.756, 0.7883, 0.5657], ["O", 0.311, 0.5753, 0.8368], ["Zn", 0.3081, 0.393, 0.4076], ["O", 0.3326, 0.305, 0.345], ["Zn", 0.6664, 0.1745, 0.3961], ["O", 0.2336, 0.0739, 0.7906], ["O", 0.9694, 0.2999, 0.514], ["Zn", 0.1413, 0.4661, 0.806], ["O", 0.4473, 0.356, 0.7978], ["Ta", 0.7991, 0.9434, 0.3659], ["Zn", 0.3612, 0.1, 0.4338], ["O", 0.3752, 0.8006, 0.7407], ["O", 0.6101, 0.145, 0.2205], ["Zn", 0.8954, 0.2065, 0.6463], ["O", 0.2734, 0.7263, 0.3551], ["Zn", 0.6648, 0.3422, 0.6419], ["Zn", 0.9437, 0.3006, 0.4386], ["O", 0.729, 0.8263, 0.3056], ["Ta", 0.9512, 0.8999, 0.5803], ["Zn", 0.9286, 0.4551, 0.7136], ["Ta", 0.4077, 0.287, 0.5222], ["O", 0.1292, 0.8053, 0.8384], ["O", 0.8029, 0.5721, 0.4429], ["O", 0.5761, 0.7074, 0.8079], ["Ta", 0.8362, 0.5239, 0.3779], ["Zn", 0.2766, 0.3627, 0.2814], ["O", 0.4813, 0.1349, 0.6348], ["O", 0.5486, 0.9231, 0.652], ["O", 0.4413, 0.9273, 0.8476], ["O", 0.3895, 0.8936, 0.5497], ["O", 0.5296, 0.8318, 0.2175], ["O", 0.9591, 0.2934, 0.8257], ["Zn", 0.0391, 0.2033, 0.5615], ["O", 0.6002, 0.8449, 0.387], ["Zn", 0.5496, 0.678, 0.2337], ["O", 0.9964, 0.5273, 0.7885], ["Zn", 0.0757, 0.7606, 0.6748], ["O", 0.6843, 0.0753, 0.5321], ["Ta", 0.7453, 0.8477, 0.7764], ["O", 0.876, 0.2504, 0.7169], ["O", 0.1814, 0.1989, 0.2364], ["O", 0.8612, 0.0961, 0.2378], ["Ta", 0.7707, 0.2923, 0.5317], ["O", 0.9778, 0.7119, 0.3514], ["O", 0.1675, 0.0337, 0.4166], ["O", 0.9217, 0.0094, 0.7491], ["O", 0.5211, 0.4948, 0.5172], ["O", 0.0882, 0.3386, 0.6185], ["Zn", 0.2283, 0.5831, 0.3019], ["O", 0.2772, 0.5501, 0.4419], ["Zn", 0.4237, 0.7656, 0.8112], ["O", 0.5953, 0.291, 0.5365], ["O", 0.5224, 0.1028, 0.7391], ["Zn", 0.5653, 0.6495, 0.3381], ["Zn", 0.5569, 0.042, 0.5912], ["Zn", 0.7444, 0.9315, 0.5209], ["O", 0.4751, 0.2669, 0.2672], ["Zn", 0.1234, 0.8394, 0.2217], ["O", 0.3263, 0.0888, 0.51], ["Zn", 0.6035, 0.5012, 0.4511], ["Zn", 0.4574, 0.8889, 0.3644], ["Zn", 0.9964, 0.0349, 0.2529], ["O", 0.255, 0.9368, 0.6751], ["O", 0.7663, 0.2519, 0.6082], ["O", 0.2721, 0.0016, 0.3131], ["O", 0.1698, 0.1374, 0.6905], ["Ta", 0.3103, 0.146, 0.6414], ["O", 0.0945, 0.2652, 0.4157], ["Zn", 0.5811, 0.3167, 0.7561], ["O", 0.5504, 0.8063, 0.4986], ["O", 0.1605, 0.0394, 0.5964], ["Zn", 0.1789, 0.4374, 0.5008], ["O", 0.7094, 0.565, 0.3305], ["O", 0.7595, 0.2795, 0.4586], ["Zn", 0.0899, 0.1208, 0.4626], ["O", 0.6824, 0.3378, 0.3621], ["O", 0.3236, 0.9689, 0.2115], ["Zn", 0.7785, 0.6252, 0.687], ["O", 0.9693, 0.8506, 0.2397], ["O", 0.5102, 0.5572, 0.4022], ["Zn", 0.8197, 0.7123, 0.2806], ["Ta", 0.4256, 0.9476, 0.6977], ["O", 0.1131, 0.3867, 0.2965], ["Zn", 0.4104, 0.7261, 0.5561], ["O", 0.2264, 0.5638, 0.5573], ["O", 0.8298, 0.5488, 0.8493], ["O", 0.8795, 0.3745, 0.9106], ["Zn", 0.1882, 0.1057, 0.3467], ["Zn", 0.2212, 0.8871, 0.5247], ["Zn", 0.9778, 0.1963, 0.7663], ["O", 0.9496, 0.7159, 0.7366], ["O", 0.6863, 0.5215, 0.6279], ["Zn", 0.4394, 0.5161, 0.8176], ["O", 0.4658, 0.6308, 0.6108], ["Zn", 0.664, 0.0072, 0.248], ["Ta", 0.8556, 0.3888, 0.8389], ["O", 0.6898, 0.9793, 0.7909], ["O", 0.3715, 0.308, 0.598], ["O", 0.9908, 0.055, 0.3294], ["O", 0.6753, 0.611, 0.2244], ["O", 0.1179, 0.7517, 0.4574], ["Zn", 0.9717, 0.9888, 0.683], ["O", 0.0238, 0.8012, 0.5436], ["Zn", 0.1623, 0.7959, 0.3205], ["O", 0.9757, 0.474, 0.3918], ["Zn", 0.5804, 0.7645, 0.6596], ["O", 0.8148, 0.1277, 0.377], ["O", 0.7374, 0.4254, 0.7133], ["O", 0.411, 0.5728, 0.2862], ["O", 0.222, 0.2786, 0.5139], ["Zn", 0.5344, 0.3734, 0.3307], ["Zn", 0.0532, 0.5035, 0.5971], ["O", 0.8672, 0.8766, 0.4154], ["Zn", 0.3027, 0.9805, 0.834], ["Zn", 0.7091, 0.1426, 0.7584], ["O", 0.411, 0.17, 0.8765], ["O", 0.1828, 0.3301, 0.766], ["H", 0.7278, 0.6482, 0.1932], ["H", 0.6689, 0.241, 0.2101], ["H", 0.2457, 0.1841, 0.216], ["H", 0.9099, 0.1977, 0.238], ["H", 0.9251, 0.321, 0.9183], ["H", 0.4286, 0.245, 0.8517], ["H", 0.5032, 0.185, 0.8851], ["H", 0.5367, 0.0004, 0.8406]]}, "definitions": "The barrier for holes is the channel's valence edge less the insulator's, and that for electrons is the insulator's conduction edge less the channel's. By our own rule, the glass's valence edge passes over one filled level for every 20 anions, which in oxides usually puts it 0.2 to 0.7 eV under the highest, and with nitrogen can put it further. Its conduction edge passes over up to as many empty levels that are spread over fewer than ten atoms.", "run_times": ["r²SCAN and HSE06 on the channel in our DFT code, 2 runs (3 to 12 atoms): 22 to 28 s each on 16 vCPUs (AMD EPYC, Intel Xeon).", "melt, quench and vibrations of the glass with PET-MAD, 6 runs (115 atoms): 2,824 to 3,117 s each on 4 vCPUs (AMD EPYC).", "r²SCAN relaxation of the glass in our DFT code, 6 runs (115 atoms): 147 to 1,244 s each on 16 vCPUs (AMD EPYC, Intel Xeon).", "levels of the glass in our DFT code, once with HSE06 and twice with dielectric-dependent PBE0, 6 runs (115 atoms): 307 to 850 s each on 16 vCPUs (AMD EPYC, Intel Xeon).", "melt and quench of the film with PET-MAD, 16 runs (150 atoms): 2,291 to 3,642 s each on 4 vCPUs (AMD EPYC).", "relaxation of the sheet on the film with PET-MAD and D3, 16 runs (186 atoms): 314 to 884 s each on 4 vCPUs (AMD EPYC, Intel Xeon).", "r²SCAN+rVV10 relaxation of the stack in our DFT code, 16 runs (186 atoms): 72 to 226 s each on 16 vCPUs (AMD EPYC, Intel Xeon)."]}